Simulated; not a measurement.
{"guest": "Mg", "face": "Cu(100)", "about": "Mg in place of Cu, from the face inwards. That bears on whether it gathers at the face of a growing film of Cu, or is buried in it.", "method": "Plane-wave PAW DFT in VASP 6.6.1, with its usual datasets at 450 eV. rev-vdW-DF2 made the structures, from the proposals of the learned potential PET-MAD. RPBE, BEEF-vdW and r²SCAN+rVV10 are single points on those, with all lengths scaled to each one's own lattice. The face is an ideal one, in a small cell with no other defect, and energies are electronic unless they say otherwise. The slab is Cu63, 10.8 Å thick with its lowest 18 atoms held, in a cell of 0.59 nm² by 24.3 Å. Its k-mesh is 3×3 for structures and 7×7 for energies, which are extrapolated from a Gaussian smearing of 0.2 eV, and have a dipole correction. The slab's runs have no spin, and each state was tested for a magnet from one start in rev-vdW-DF2. Against rev-vdW-DF2's, lengths are +2.0% in RPBE, +1.6% in BEEF-vdW, -1.0% in r²SCAN+rVV10. The guest is counted from solid Mg, and the atom that it replaces from solid Cu.", "search": "One Cu atom was replaced in each of 4 of its planes. At each site, PET-MAD relaxed 32 starts up to 1.5 Å off the site, and DFT the lowest one or two that stayed within 2.4 Å of it and left the other atoms on theirs. Any structure in which whole planes of the film had slid was set aside, even if lower, since these values are for the unfaulted film. The guest may be lower between the atoms, on top of the face, or where a neighbour has filled the site, none of which is sought here, and nor is any barrier.", "known_errors": ["Our check against measurements, mostly quoted ones, had only lone atoms in pure metals, with no halogen and only two on a lattice site. It added the interstitials' zero-point energies. For the deepest H's energy against the enthalpy of solution in the bulk, in 14 cases (H), rev-vdW-DF2 was off by a mean 0.11 eV (24% of their mean size), and by 21% in the changes between them, which met our mark. The first figure is 42% in RPBE, 52% in BEEF-vdW and 23% in r²SCAN+rVV10. For the face's state against the deepest, beside the enthalpy of segregation, in 15 cases (C, S, Si and H), rev-vdW-DF2 was off by a mean 0.29 eV (23% of their mean size), and by 56% in the changes between them, which missed our mark. The first figure is 25% in RPBE, 25% in BEEF-vdW and 30% in r²SCAN+rVV10. Those on a lattice site were off by 0.70 eV (50%) and 0.75 eV (79%), against measurements that we had marked beforehand as weak.", "In random samples, the differences between a case's states and tops moved by a mean 0.01 eV (1% of their mean size) and at most 0.10 eV, in 174 cases, with two more k-points each way in rev-vdW-DF2. Lone atoms' formation energies then moved by a mean 0.01 eV (1% of their mean size) and at most 0.14 eV, in 171 cases. The Bader charges' grid wasn't tested.", "Our DFT code, a second code with its own datasets, differed on the energies between states and tops by a mean 0.02 eV (1% of their mean size) and at most 0.14 eV, in 122 cases, and in r²SCAN+rVV10 by a mean 0.02 eV (1% of their mean size) and at most 0.15 eV, in 122 cases. It didn't repeat the formation energies.", "On lattice sites, a larger slab moved those differences in rev-vdW-DF2 by a mean 0.11 eV (13% of their mean size) and at most 0.53 eV, in 18 cases, and the formation energies by a mean 0.09 eV (5% of their mean size) and at most 0.59 eV, in 20 cases.", "Between the atoms, a larger slab moved those differences in rev-vdW-DF2 by a mean 0.08 eV (4% of their mean size) and at most 0.37 eV, in 9 cases, and the formation energies by a mean 0.05 eV (4% of their mean size) and at most 0.20 eV, in 9 cases.", "With three times the starts, on the same potential, 1 of 119 states and 1 of 15 tops were new or over 0.05 eV lower."], "sites": [{"site_under_the_outermost_atoms_Å": 0.0, "the_guest_lies": "in the site", "formation_energy_eV": {"rev-vdW-DF2": -0.77, "RPBE": -0.56, "BEEF-vdW": -0.6, "r²SCAN+rVV10": -0.73, "range": "0.21 eV, 32% of their mean size", "signs": "agree"}, "energy_over_that_at_5.4_Å_eV": {"rev-vdW-DF2": -0.64, "RPBE": -0.43, "BEEF-vdW": -0.43, "r²SCAN+rVV10": -0.79, "range": "0.36 eV, 63% of their mean size", "signs": "agree"}, "in_rev-vdW-DF2": {"move_off_the_site_Å": 0.43, "height_over_the_clean_face's_outermost_atoms_Å": 0.43, "nearest_neighbours_Å": {"Cu": [2.64, 2.64, 2.64, 2.64, 2.81, 2.81, 2.81, 2.81]}, "bader_charge_e": 1.34, "largest_move_of_a_film_atom_Å": 0.06, "it_and_its_neighbours_Å": "Mg 0.00 0.00 0.43; Cu 0.00 -2.60 -0.02; Cu -2.60 0.01 -0.02; Cu 2.60 0.00 -0.02; Cu 0.00 2.60 -0.02; Cu -1.26 -1.26 -1.74; Cu 1.27 -1.27 -1.74; Cu -1.27 1.27 -1.74; Cu 1.27 1.27 -1.74"}}, {"site_under_the_outermost_atoms_Å": 1.8, "the_guest_lies": "in the site", "formation_energy_eV": {"rev-vdW-DF2": -0.15, "RPBE": -0.13, "BEEF-vdW": -0.18, "r²SCAN+rVV10": 0.05, "range": "0.23 eV, 180% of their mean size", "signs": "differ"}, "energy_over_that_at_5.4_Å_eV": {"rev-vdW-DF2": -0.02, "RPBE": 0.0, "BEEF-vdW": -0.01, "r²SCAN+rVV10": -0.01, "range": "0.02 eV, of values near zero", "signs": "too near zero to tell"}, "in_rev-vdW-DF2": {"move_off_the_site_Å": 0.06, "height_over_the_clean_face's_outermost_atoms_Å": -1.69, "nearest_neighbours_Å": {"Cu": [2.58, 2.58, 2.58, 2.58, 2.58, 2.58, 2.58, 2.58, 2.61, 2.61, 2.61, 2.61]}, "bader_charge_e": 1.5, "largest_move_of_a_film_atom_Å": 0.13, "it_and_its_neighbours_Å": "Mg 0.00 0.00 -1.69; Cu -2.58 0.00 -1.69; Cu 0.00 -2.58 -1.69; Cu 0.00 2.58 -1.69; Cu 2.58 0.00 -1.69; Cu -1.30 -1.30 0.13; Cu -1.30 1.30 0.13; Cu 1.30 -1.30 0.13; Cu 1.30 1.30 0.13; Cu -1.30 -1.30 -3.55; Cu -1.30 1.30 -3.55; Cu 1.30 -1.30 -3.55; Cu 1.30 1.30 -3.55"}}, {"site_under_the_outermost_atoms_Å": 3.6, "the_guest_lies": "in the site", "formation_energy_eV": {"rev-vdW-DF2": -0.14, "RPBE": -0.14, "BEEF-vdW": -0.19, "r²SCAN+rVV10": 0.05, "range": "0.24 eV, 185% of their mean size", "signs": "differ"}, "energy_over_that_at_5.4_Å_eV": {"rev-vdW-DF2": -0.01, "RPBE": -0.01, "BEEF-vdW": -0.02, "r²SCAN+rVV10": -0.01, "range": "0.01 eV, of values near zero", "signs": "too near zero to tell"}, "in_rev-vdW-DF2": {"move_off_the_site_Å": 0.05, "height_over_the_clean_face's_outermost_atoms_Å": -3.5, "nearest_neighbours_Å": {"Cu": [2.58, 2.58, 2.58, 2.58, 2.61, 2.61, 2.61, 2.61, 2.61, 2.61, 2.61, 2.61]}, "bader_charge_e": 1.5, "largest_move_of_a_film_atom_Å": 0.11, "it_and_its_neighbours_Å": "Mg 0.00 0.00 -3.50; Cu -2.58 0.00 -3.51; Cu 0.00 -2.58 -3.51; Cu 2.58 0.00 -3.51; Cu 0.00 2.58 -3.51; Cu 1.30 1.30 -5.36; Cu 1.30 -1.30 -5.36; Cu -1.30 1.30 -5.36; Cu -1.30 -1.30 -5.36; Cu -1.30 -1.30 -1.65; Cu -1.30 1.30 -1.65; Cu 1.30 -1.30 -1.65; Cu 1.30 1.30 -1.65"}}, {"site_under_the_outermost_atoms_Å": 5.4, "the_guest_lies": "in the site", "formation_energy_eV": {"rev-vdW-DF2": -0.13, "RPBE": -0.13, "BEEF-vdW": -0.17, "r²SCAN+rVV10": 0.06, "range": "0.23 eV, 188% of their mean size", "signs": "differ"}, "in_rev-vdW-DF2": {"move_off_the_site_Å": 0.04, "height_over_the_clean_face's_outermost_atoms_Å": -5.32, "nearest_neighbours_Å": {"Cu": [2.58, 2.58, 2.58, 2.58, 2.61, 2.61, 2.61, 2.61, 2.61, 2.61, 2.61, 2.61]}, "bader_charge_e": 1.49, "largest_move_of_a_film_atom_Å": 0.1, "it_and_its_neighbours_Å": "Mg 0.00 0.00 -5.32; Cu 0.00 -2.58 -5.32; Cu -2.58 0.00 -5.32; Cu 2.58 0.00 -5.32; Cu 0.00 2.58 -5.32; Cu -1.30 -1.30 -3.47; Cu 1.30 -1.30 -3.47; Cu 1.30 1.30 -3.47; Cu -1.30 1.30 -3.47; Cu -1.29 -1.29 -7.18; Cu -1.29 1.29 -7.18; Cu 1.29 -1.29 -7.18; Cu 1.29 1.29 -7.18"}}], "run_times": ["rev-vdW-DF2 single points on a crystal at several volumes in VASP, 2 runs (1 to 2 atoms): 406 to 495 s each on 16 vCPUs (AMD EPYC).", "RPBE single points on a crystal at several volumes in VASP, 2 runs (1 to 2 atoms): 24 to 32 s each on 16 vCPUs (AMD EPYC).", "BEEF-vdW single points on a crystal at several volumes in VASP, 2 runs (1 to 2 atoms): 333 to 449 s each on 16 vCPUs (AMD EPYC).", "r²SCAN+rVV10 single points on a crystal at several volumes in VASP, 2 runs (1 to 2 atoms): 81 to 168 s each on 16 vCPUs (AMD EPYC).", "a search with the learned potential PET-MAD, 5 runs (63 atoms): 53 to 71 s each on 16 vCPUs (AMD EPYC).", "rev-vdW-DF2 relaxation of a slab in VASP, with the learned potential PET-MAD choosing the steps, 6 runs (63 atoms): 561 to 1,018 s each on 16 vCPUs (AMD EPYC, Intel Xeon).", "rev-vdW-DF2 single point on a slab in VASP, with Bader's charges by critic2, 5 runs (63 atoms): 806 to 2,610 s each on 16 vCPUs (AMD EPYC, Intel Xeon).", "RPBE, BEEF-vdW and r²SCAN+rVV10 single points on a slab in VASP, 5 runs (63 atoms): 5,183 to 9,697 s each on 16 vCPUs (AMD EPYC, Intel Xeon).", "rev-vdW-DF2 test for spin in VASP, 5 runs (63 atoms): 959 to 3,656 s each on 16 vCPUs (AMD EPYC, Intel Xeon)."]}